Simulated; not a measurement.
{"material": "LaSn3", "space_group": "Pm-3m (221)", "method": "Plane-wave PAW DFT in our DFT code, on a perfect, fully ordered crystal, which may really be disordered, or stable only at another pressure or temperature. The main method, r²SCAN, relaxed it at 0 K within its space group, and searched its primitive cell for a lower electronic or magnetic state. Its Fermi surface is in r²SCAN, PBEsol, LAK (the meta-GGA of Lebeda, Aschebrock and Kümmel), HSE06 and r²SCAN with spin–orbit coupling, all from that structure and any moments, with no further search. Spin–orbit coupling is left out unless it's named. The interpolated bands were cut into sheets at a row of energies, for a thermal mean at 295 K, and Chambers's formula was summed over the electrons' semiclassical orbits on them, without magnetic breakdown. Except in any section on phonons, the scattering isn't calculated. Every state is assumed to have either the same mean free path λ or the same relaxation time, whose size then cancels from the weak-field Hall coefficient. In r²SCAN, PBEsol, LAK, HSE06 and r²SCAN with spin–orbit coupling the sheets are the program's coarser ones, since the run with the usual ones failed. The Hall tensors for assumed scattering in r²SCAN, PBEsol, LAK, HSE06 and r²SCAN with spin–orbit coupling, at 295 K, and any bands' parts of them, come instead from further runs, in which our own code summed the weak-field limit of Chambers's formula over the sheets' triangles, with no orbits. Those sheets were cut at the usual accuracy, though in LAK and r²SCAN with spin–orbit coupling without the program's optional refinement.", "definitions": "The Hall tensor R is that of E = (R B) × J, and is negative for electrons. Its mean is a third of its trace. The Hall density is 1/|eR|, from that mean, and counts the carriers only for a single round pocket. ρλ is the resistivity times an equal path, and its mean is that of the mean conductivity. The Hall mobility is the size of the mean R over the mean resistivity, so in an anisotropic metal it mixes directions. It's left out where the anisotropy is extreme, or puts it above the mobility for every choice of axes. The ballistic conductance is per area of the named plane. x lies along a, y in the plane of a and b, and z at right angles to both.", "tests": "Our tests, as shares of a Hall tensor's largest component (or of 0.5e-10 m³/C, if that is more), for assumed scattering: in the main method, finer meshes and sheets moved about 4,000 metals' tensors at 0 K by a median 0.3%, about one in 100 by over 10%, and the worst by 56%. Our own sum over the triangles stands in for the orbits where the usual sheets failed, where ρλ differs over tenfold between directions, or where the tensors at 0 and 295 K lie very far apart. In PBEsol, VASP with BoltzTraP2 repeated 131 cells of up to 8 atoms within a median 2.5% for equal paths and 5% for equal times, though a tenth were over about 20% off, and the worst 73%. The finer settings moved the mean transverse magnetoresistance at 100 T nm by a median 0.3% of itself and up to 20%, where it's over 0.001%. HSE06's k-mesh is twice as coarse as the others', and neither it nor the phonons' meshes were tested.", "lab_check": "Our Hall coefficients missed their lab check, which was fixed beforehand for equal paths. In 15 nonmagnetic compounds at room temperature, two of them silicides and none an aluminide, the main method's differed from the measured ones by a median 59%, with one sign wrong, and 5 of 14 elements' signs were wrong too. For equal times the compounds' differed by 57%, with no sign wrong. With the phonons' own scattering they differed by 39%, with no sign wrong, in the 14 that gave a value. Most of the measurements are of films or were read off figures, and three doubtful ones were left out. Other studies of three of our worst misses, which we looked for only afterwards, differ from those used by up to tenfold and lie nearer to ours, so these figures may overstate our errors up to twofold.", "series": ["The La–Sn system: Hall coefficients", "Crystals in Pm-3m with 3 Sn and 1 X in the primitive cell: Hall coefficients", "Crystals in Pm-3m with 1 La and 3 X in the primitive cell: Hall coefficients"], "with_the_phonons'_scattering": {"method": "The linearised Boltzmann equation was solved at 295 K, at each functional's own 0 K lattice and without spin–orbit coupling, with harmonic phonons and their couplings from density-functional perturbation theory. It leaves out thermal expansion, anharmonicity, defects and all other scattering. The mean free path is ρλ over the resistivity, averaged over three axes.", "doubts": ["Some of these results are doubtful; see the notes after them."], "by_method": {"r²SCAN": {"Hall_coefficient_1e-10_m3_C": -0.249, "resistivity_uohm_cm": 26.8, "mean_free_path_nm": 3.56, "Hall_mobility_cm2_V_s": 0.93, "cell_lengths_A": [4.801, 4.801, 4.801]}, "PBEsol": {"Hall_coefficient_1e-10_m3_C": -0.039, "resistivity_uohm_cm": 19.2, "mean_free_path_nm": 4.85, "cell_lengths_A": [4.734, 4.734, 4.734]}, "RPBE": {"Hall_coefficient_1e-10_m3_C": -0.05, "resistivity_uohm_cm": 24.1, "mean_free_path_nm": 4.13, "Hall_mobility_cm2_V_s": 0.21, "cell_lengths_A": [4.864, 4.864, 4.864]}}, "the_resistivity's_lab_check": "This method missed its lab check. At room temperature the main method differed from the measured phonon-limited resistivities of 10 compounds by a factor of 1.6 on average (7 too low). Studies of one compound can differ by 70%. It differed from 16 less certain values, most of which include defects' resistance, by a factor of 1.9 on average (15 too low).", "notes_on_the_results": {"doubts": ["In r²SCAN, PBEsol and RPBE the program puts the Hall tensor's numerical error at over 5%."]}}, "Hall_coefficient_at_295_K_for_assumed_scattering_1e-10_m3_C": {"r²SCAN": {"equal_mean_free_paths": -0.887, "equal_relaxation_times": -0.578}, "PBEsol": {"equal_mean_free_paths": -0.241, "equal_relaxation_times": -0.284}, "LAK": {"equal_mean_free_paths": -0.86, "equal_relaxation_times": -0.574}, "HSE06": {"equal_mean_free_paths": -0.692, "equal_relaxation_times": -0.389}, "r²SCAN with spin–orbit coupling": {"equal_mean_free_paths": 0.786, "equal_relaxation_times": 0.402}}, "its_mean_for_equal_paths": {"sign": "The methods disagree on its sign.", "range_across_methods_1e-10_m3_C": 1.67, "as_percent_of_their_mean_size": 240.0}, "from_that_mean": {"r²SCAN": {"sign": "as of electrons", "Hall_density_1e22_per_cm3": 7.03, "Hall_density_per_atom": 1.95, "Hall_mobility_for_each_nm_of_path_cm2_V_s": 0.93}, "PBEsol": {"sign": "as of electrons", "Hall_density_1e22_per_cm3": 25.9, "Hall_density_per_atom": 7.16, "Hall_mobility_for_each_nm_of_path_cm2_V_s": 0.249}, "LAK": {"sign": "as of electrons", "Hall_density_1e22_per_cm3": 7.26, "Hall_density_per_atom": 2.01, "Hall_mobility_for_each_nm_of_path_cm2_V_s": 0.914}, "HSE06": {"sign": "as of electrons", "Hall_density_1e22_per_cm3": 9.02, "Hall_density_per_atom": 2.5, "Hall_mobility_for_each_nm_of_path_cm2_V_s": 0.715}}, "by_band_in_r²SCAN_for_equal_paths": {"about": "The bands near the Fermi level, upwards in energy, but for those with next to no part. Two that a screw axis sticks together on a face of the zone count as one.", "bands": [{"percent_of_the_conductivity": 2.1, "part_of_the_mean_Hall_coefficient_1e-10_m3_C": 0.191}, {"percent_of_the_conductivity": 88.5, "part_of_the_mean_Hall_coefficient_1e-10_m3_C": 0.287}, {"percent_of_the_conductivity": 9.3, "part_of_the_mean_Hall_coefficient_1e-10_m3_C": -1.37}]}, "magnetoresistance": {"about": "The rise of the resistivity in a field, in % and to no finer than 0.001, for equal paths. It depends only on the field times the path. A mean is over fields and currents along x, y and z. These values have no lab check.", "transverse_mean": {"r²SCAN": {"100 T nm": 2.3, "1000 T nm": 51.0}, "PBEsol": {"100 T nm": 2.7, "1000 T nm": 53.0}, "LAK": {"100 T nm": 2.2, "1000 T nm": 49.0}, "HSE06": {"100 T nm": 2.5, "1000 T nm": 53.0}, "r²SCAN with spin–orbit coupling": {"100 T nm": 2.0, "1000 T nm": 47.0}}, "longitudinal_mean": {"r²SCAN": {"100 T nm": 1.6, "1000 T nm": 21.0}, "PBEsol": {"100 T nm": 1.7, "1000 T nm": 25.0}, "LAK": {"100 T nm": 1.5, "1000 T nm": 20.0}, "HSE06": {"100 T nm": 1.6, "1000 T nm": 23.0}, "r²SCAN with spin–orbit coupling": {"100 T nm": 1.4, "1000 T nm": 23.0}}}, "Fermi_surface": {"r²SCAN": {"rho_lambda_1e-16_ohm_m2": 9.54, "mean_speed_1e5_m_s": 9.99, "ballistic_conductance_1e15_S_m2": {"(001)": 0.794, "(110)": 0.775, "(111)": 0.771}}, "PBEsol": {"rho_lambda_1e-16_ohm_m2": 9.67, "mean_speed_1e5_m_s": 9.25, "ballistic_conductance_1e15_S_m2": {"(001)": 0.783, "(110)": 0.766, "(111)": 0.763}}, "LAK": {"rho_lambda_1e-16_ohm_m2": 9.4, "mean_speed_1e5_m_s": 10.4, "ballistic_conductance_1e15_S_m2": {"(001)": 0.809, "(110)": 0.786, "(111)": 0.781}}, "HSE06": {"rho_lambda_1e-16_ohm_m2": 9.67, "mean_speed_1e5_m_s": 11.1, "ballistic_conductance_1e15_S_m2": {"(001)": 0.785, "(110)": 0.765, "(111)": 0.761}}, "r²SCAN with spin–orbit coupling": {"rho_lambda_1e-16_ohm_m2": 10.2, "mean_speed_1e5_m_s": 9.46, "ballistic_conductance_1e15_S_m2": {"(001)": 0.74, "(110)": 0.722, "(111)": 0.716}}}, "at_0_K": {"Hall_coefficient_1e-10_m3_C": {"r²SCAN": {"equal_mean_free_paths": -0.923, "equal_relaxation_times": -0.644}}, "largest_change_of_a_component_with_finer_meshes_and_sheets_in_r²SCAN": {"equal_mean_free_paths": {"1e-10_m3_C": 0.025, "percent_of_the_largest_component": 2.7}, "equal_relaxation_times": {"1e-10_m3_C": 0.003, "percent_of_the_largest_component": 0.5}}}, "copper_calculated_likewise": {"Hall_coefficient_at_295_K_1e-10_m3_C": {"with_the_phonons'_scattering": {"r²SCAN": -0.399, "PBEsol": -0.389, "RPBE": -0.477}, "equal_mean_free_paths": {"r²SCAN": -0.357, "PBEsol": -0.358, "LAK": -0.35, "HSE06": -0.375}, "equal_relaxation_times": {"r²SCAN": -0.452, "PBEsol": -0.453, "LAK": -0.444, "HSE06": -0.472}}, "transverse_magnetoresistance_at_100_T_nm_percent": {"r²SCAN": 0.027, "PBEsol": 0.027, "LAK": 0.027, "HSE06": 0.028}}, "structure_in_r²SCAN": {"conventional_cell": {"lengths_A": [4.8009, 4.8009, 4.8009], "angles_deg": [90.0, 90.0, 90.0]}, "primitive_vectors_A": [[4.8009, 0.0, 0.0], [0.0, 4.8009, 0.0], [0.0, 0.0, 4.8009]], "fractional_sites": [["La", 0.0, 0.0, 0.0], ["Sn", 0.0, 0.5, 0.5], ["Sn", 0.5, 0.0, 0.5], ["Sn", 0.5, 0.5, 0.0]]}, "run_times": ["r²SCAN relaxation of the crystal, with a search for lower electronic states, in our DFT code (4 atoms): 17 s on 32 vCPUs (AMD EPYC).", "r²SCAN Fermi sheets at 295 K, with their orbits in a magnetic field, in our DFT code, in which at least one calculation stopped for want of memory: 37 s on 16 vCPUs (Intel Xeon).", "r²SCAN Fermi sheets at 295 K, with their orbits in a magnetic field, in our DFT code (4 atoms): 127 s on 16 vCPUs (Intel Xeon).", "r²SCAN Fermi sheets at 0 K, with their orbits in a magnetic field, in our DFT code, 2 runs (4 atoms): 48 to 90 s each on 16 vCPUs (Intel Xeon).", "PBEsol Fermi sheets at 295 K, with their orbits in a magnetic field, in our DFT code, in which at least one calculation stopped for want of memory: 27 s on 16 vCPUs (Intel Xeon).", "PBEsol Fermi sheets at 295 K, with their orbits in a magnetic field, in our DFT code (4 atoms): 166 s on 16 vCPUs (Intel Xeon).", "LAK Fermi sheets at 295 K, with their orbits in a magnetic field, in our DFT code, in which at least one calculation stopped for want of memory: 21 s on 16 vCPUs (AMD EPYC).", "LAK Fermi sheets at 295 K, with their orbits in a magnetic field, in our DFT code (4 atoms): 120 s on 16 vCPUs (AMD EPYC 9755).", "HSE06 Fermi sheets at 295 K, with their orbits in a magnetic field, in our DFT code, in which at least one calculation stopped for want of memory: 30 s on 16 vCPUs (Intel Xeon).", "HSE06 Fermi sheets at 295 K, with their orbits in a magnetic field, in our DFT code (4 atoms): 117 s on 16 vCPUs (Intel Xeon).", "r²SCAN with spin–orbit coupling Fermi sheets at 295 K, with their orbits in a magnetic field, in our DFT code, in which at least one calculation stopped for want of memory: 79 s on 16 vCPUs (AMD EPYC).", "r²SCAN with spin–orbit coupling Fermi sheets at 295 K, with their orbits in a magnetic field, in our DFT code (4 atoms): 97 s on 16 vCPUs (AMD EPYC 9755).", "r²SCAN phonons and their Hall coefficient, in our DFT code (4 atoms): 260 s on 32 vCPUs (AMD EPYC).", "PBEsol relaxation of the crystal, with a search for lower electronic states, in our DFT code (4 atoms): 16 s on 32 vCPUs (AMD EPYC).", "PBEsol phonons and their Hall coefficient, in our DFT code (4 atoms): 217 s on 32 vCPUs (Intel Xeon).", "RPBE relaxation of the crystal, with a search for lower electronic states, in our DFT code (4 atoms): 16 s on 32 vCPUs (AMD EPYC).", "RPBE phonons and their Hall coefficient, in our DFT code (4 atoms): 328 s on 32 vCPUs (AMD EPYC 9755).", "r²SCAN Fermi sheets at 295 K, for the sum over their triangles, in our DFT code, 2 runs (4 atoms): 37 to 298 s each on 16 vCPUs (AMD EPYC, Intel Xeon).", "PBEsol Fermi sheets at 295 K, for the sum over their triangles, in our DFT code, 2 runs (4 atoms): 43 to 501 s each on 16 vCPUs (AMD EPYC, Intel Xeon).", "LAK Fermi sheets at 295 K, for the sum over their triangles, in our DFT code (4 atoms): 37 s on 16 vCPUs (AMD EPYC).", "HSE06 Fermi sheets at 295 K, for the sum over their triangles, in our DFT code, 2 runs (4 atoms): 40 to 278 s each on 16 vCPUs (AMD EPYC).", "r²SCAN with spin–orbit coupling Fermi sheets at 295 K, for the sum over their triangles, in our DFT code (4 atoms): 76 s on 16 vCPUs (AMD EPYC)."]}